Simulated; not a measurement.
{"formula": "Hf6CuSb2", "space_group": "P-62m", "property": "Bader charges", "method": {"name": "r²SCAN, with Bader's analysis of the density", "program": "our DFT code", "known_error": "In our tests on over 100 crystals, our DFT code's and VASP's mean charges of an element differed by 0.01 e in the median, and by about 0.3 e at most, in perchlorates, where our DFT code's match a calculation with all the electrons."}, "notes": ["Sites are numbered by element in the order of the structure's list, and are given only where an element's atoms differ by 0.05 e or more.", "A Bader charge is not an oxidation state: in a salt it's usually smaller, and in an alloy it also counts how the atoms share the space.", "Our own script averages the atoms' charges, and gives any maximum of the density on a bond between two like atoms of a non-metal or metalloid to those atoms.", "Electrons between the atoms, as in an electride, count as an atom's unless the density has a maximum there.", "The values leave out spin–orbit coupling."], "values": {"mean_charges_e": {"Hf": 0.95, "Cu": -1.97, "Sb": -1.85}, "charges_of_unlike_sites_e": {"Hf1": 0.92, "Hf2": 0.97}, "mean_basin_volumes_Å3": {"Hf": 17.9, "Cu": 20.0, "Sb": 29.5}}, "structure": {"cell": {"a": 7.616, "c": 3.715}, "sites": [["Hf", "3f", 0.3996, 0, 0], ["Hf", "3g", 0.7592, 0, 0.5], ["Cu", "1a", 0, 0, 0], ["Sb", "2d", "1/3", "2/3", 0.5]], "relaxed_in": "r²SCAN", "starting_structure": "a calculated one from the Alexandria database"}, "ground_state": {"method": "r²SCAN", "program": "our DFT code", "energy_above_hull_meV_per_atom": 0, "magnetic_order": "none"}, "run_times": {"this_property": ["Our DFT code, r²SCAN single point with Bader charges (9 atoms, 637 k-points): 62 s on 4 vCPUs (AMD EPYC)."]}}